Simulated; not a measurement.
{"formula": "ScMn3Rh3P4", "space_group": "P-6m2", "property": "magnetic ground state among collinear orders", "method": {"name": "r²SCAN", "program": "dft", "known_error": "On metals of V to Ni other than oxides and halides in our tests, it told rightly whether a magnet has a net moment or is an antiferromagnet in 82 of 96, made strong magnets' net moments 14% too large on average, and gave moments to 13 of 22 that have no magnetic order. Its competing phases and elements may have used any of our builds. Put on one zero, their energies agreed within 0.13 meV per atom in nine of ten, but about one magnetic run in fifty ended in another state."}, "notes": ["The moments are spins alone, and a site's is that within a sphere whose radius is about 0.4 of its atom's shortest bond.", "A label such as P1 counts that element's sites, in the structure's order.", "Plain r²SCAN's moments in the antiferromagnetic metals that we tested were about right where the measured ones are large, but 1 to 2 μB too high where those are about 2 μB or less. Plain r²SCAN also gives moments, small or large, to many metals that have no magnetic order."], "caution": "Some of these results are doubtful; see the notes after them.", "structure": {"cell": {"a": 7.021, "c": 3.588}, "sites": [["Sc", "1a", 0, 0, 0], ["Mn", "3j", 0.539, 0.461, 0], ["Rh", "3k", 0.1983, 0.8017, 0.5], ["P", "1c", "1/3", "2/3", 0], ["P", "3k", 0.8209, 0.1791, 0.5]], "relaxed_in": "r²SCAN", "starting_structure": "a calculated one, made by putting other elements into a structure from the Materials Project or the Crystallography Open Database and relaxing it with the learned potential PET-OMat"}, "values": {"magnetic_order": "antiferromagnetic", "kind_of_order_is_decided_in_this_method": true, "net_moment_μB_per_formula_unit": 0.0, "site_moments_μB": {"Sc": [0.08, -0.08], "Mn": [3.33, -3.33], "P1": [0.1, -0.1]}, "list_of_orders": [{"order": "the ground state's order (spins opposed in none of the Mn–Mn pairs at 2.68 Å, all at 3.58 Å and none at 4.33 Å)", "energy_meV_per_magnetic_atom": -134}, {"order": "spins opposed in none of the Mn–Mn pairs at 2.68 Å, none at 3.58 Å and 2/3 at 4.33 Å", "energy_meV_per_magnetic_atom": -68}, {"order": "spins opposed in none of the Mn–Mn pairs at 2.68 Å, all at 3.58 Å and 2/3 at 4.33 Å", "energy_meV_per_magnetic_atom": -7.2}, {"order": "parallel spins", "energy_meV_per_magnetic_atom": 0}]}, "ground_state": {"method": "r²SCAN", "program": "dft", "energy_above_hull_meV_per_atom": 14}, "notes_on_the_results": {"notes": ["By their coarse meshes of k-points, the list's energies can be several meV off.", "Spins are parallel out to 2.69 Å, and opposed in all of the Mn–Mn pairs at 3.59 Å and in none at 4.33 Å. The spins form alternating (001) layers, 3.6 Å apart.", "This is the lowest state found from nine collinear starts. The list's distances and energies, per Mn, are from rougher runs with fewer k-points, on the structure relaxed from parallel spins. With the two compared states relaxed and with the full k-points, this state lies 139 meV per Mn below parallel spins. The list leaves out further states, from +25 up."]}}